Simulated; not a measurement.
{"material": "amorphous Ge₃₅Te₃₅Se₃₀", "nominal_atomic_percent": {"Ge": 35.0, "Se": 30.0, "Te": 35.0}, "how_its_cells_were_made": "A learned potential (a NEP) cooled 6 melts of about 100 atoms (starting temperature 1200 K) at 0.7 K/ps, under 0.3 GPa, and another, PET-MAD, annealed them. VASP, in r²SCAN+rVV10 without spin, then relaxed each glass's atoms and volume at 0 K. The melts were cooled under a load, which was chosen to bring six trial glasses near their measured densities. So fast a quench leaves more disorder than a real glass has, and the composition may really crystallise or unmix.", "cell": "Number 2 of 6. One cell's values scatter about the glass's.", "atoms_in_the_cell": {"Ge": 35, "Se": 30, "Te": 35}, "structure": {"method": "A learned potential's quench, last relaxed in r²SCAN+rVV10 by our DFT code.", "cubic_cell_side_angstrom": 14.67, "positions_angstrom": {"Ge": [[1.17, 6.94, 6.86], [11.35, 12.47, 5.25], [5.38, 13.68, 1.13], [14.6, 11.89, 6.88], [6.5, 11.17, 3.42], [3.69, 5.26, 9.05], [13.84, 12.43, 2.96], [6.24, 3.94, 11.44], [4.64, 9.45, 3.06], [1.31, 5.01, 3.31], [6.66, 13.04, 12.45], [8.97, 6.05, 12.1], [7.27, 7.15, 1.69], [11.06, 1.29, 7.59], [0.32, 8.12, 2.28], [0.24, 10.23, 14.24], [12.69, 0.26, 14.6], [6.27, 10.31, 0.08], [9.35, 11.89, 9.15], [11.76, 10.39, 11.73], [5.89, 11.27, 7.04], [7.92, 4.56, 8.49], [7.61, 2.01, 8.51], [13.21, 9.97, 2.44], [3.32, 13.71, 7.62], [2.72, 1.73, 2.45], [3.35, 9.07, 8.83], [3.97, 11.36, 10.87], [9.38, 3.74, 5.05], [13.12, 6.91, 8.94], [0.77, 8.47, 11.01], [5.96, 4.38, 4.74], [12.66, 9.08, 5.64], [2.95, 2.52, 6.17], [10.45, 13.51, 12.14]], "Se": [[3.82, 7.11, 7.36], [8.06, 10.79, 1.57], [3.89, 0.8, 0.59], [12.79, 6.83, 6.34], [3.04, 4.05, 1.98], [8.23, 3.8, 12.67], [11.41, 8.93, 3.61], [5.91, 1.97, 10.25], [3.92, 1.19, 4.45], [12.74, 9.41, 0.13], [11.83, 10.78, 7.14], [10.66, 11.72, 13.56], [6.42, 7.86, 3.81], [13.5, 13.83, 5.49], [11.42, 3.13, 6.07], [4.72, 3.75, 7.07], [0.14, 10.02, 5.23], [6.19, 13.59, 3.34], [4.64, 13.63, 11.47], [10.84, 0.93, 13.22], [6.91, 10.68, 12.52], [7.26, 14.21, 14.41], [8.37, 13.74, 10.87], [6.41, 5.85, 9.9], [5.78, 10.13, 9.12], [0.25, 8.76, 8.63], [2.3, 1.13, 8.0], [4.32, 11.64, 0.5], [2.31, 12.39, 9.26], [1.7, 8.54, 0.33]], "Te": [[7.47, 2.08, 4.86], [3.72, 10.26, 5.74], [13.55, 0.63, 7.81], [9.34, 9.4, 10.77], [7.98, 10.77, 5.6], [10.33, 5.24, 9.54], [13.8, 5.74, 2.1], [13.44, 7.22, 12.03], [0.74, 4.73, 8.66], [9.62, 13.99, 6.66], [4.3, 4.23, 13.15], [14.11, 1.18, 10.82], [0.01, 14.0, 13.16], [10.41, 7.99, 8.64], [0.55, 10.94, 11.76], [5.86, 13.83, 7.4], [7.49, 4.56, 1.88], [3.21, 7.57, 11.2], [2.4, 12.68, 5.31], [7.98, 5.8, 6.14], [10.05, 2.06, 9.86], [10.11, 4.63, 2.69], [5.42, 7.85, 14.65], [0.7, 3.75, 5.59], [11.68, 13.63, 1.93], [10.77, 5.93, 14.15], [2.35, 7.32, 3.81], [2.49, 2.57, 11.84], [0.83, 12.5, 0.85], [9.51, 8.14, 0.57], [11.83, 12.72, 10.07], [13.85, 2.53, 0.58], [0.21, 1.19, 2.83], [0.82, 4.9, 11.72], [13.12, 3.44, 12.06]]}}, "density": {"method": "The volume that VASP's r²SCAN+rVV10 gave after the learned potential's quench.", "known_error": "It was about 4% under the measured density in 32 chalcogenide glasses and films.", "g_per_cm3": 4.93}, "thermal_conductivity": {"method": "Calculated by the harmonic theory of Allen and Feldman, in r²SCAN+rVV10 without spin, by our plane-wave PAW DFT code. That relaxed the cell's atoms again at its volume, to 0.003 eV/Å, and found its force constants by perturbation theory, at 300 eV and Γ. They were interpolated to 4×4×4 wavevectors. The long-ranged forces of the Born charges are left out in this cell, and the levels there are smeared by 0.05 eV. A mode's diffusivity sums its couplings to the others by the heat flux, and we gave that sum's delta function a Gaussian's standard deviation of 0.34 meV, which is four spacings of the lower half of the modes. The modes have Bose–Einstein statistics, and the structure is frozen at every temperature. Anharmonicity, the long free paths of sound waves, any electrons' heat and a film's interfaces are left out.", "known_error": "It usually reads low, and it failed its check on changes. For about 35 chalcogenide glasses and films at room temperature, it gave a median of about 0.75 of the measured value, and 0.6 to 1.15 for eight in ten. Most bulk selenides read about 0.7, as did Ge₂Sb₂Te₅, the best-measured film, while one laboratory's films and two Te-rich glasses mostly read high. It followed the changes among bulk Ge–Ga–Se glasses, but among like tellurides it did worse than assuming none. Other temperatures are unchecked, and many such glasses soften or crystallise below 600 K.", "at_300_k_w_per_m_k": 0.135, "along_x_y_and_z_at_300_k_w_per_m_k": [0.112, 0.142, 0.152], "by_temperature_w_per_m_k": {"100 K": 0.126, "150 K": 0.131, "200 K": 0.133, "250 K": 0.134, "300 K": 0.135, "400 K": 0.136, "500 K": 0.136, "600 K": 0.136}, "notes_on_the_results": {"cautions": ["Its response to a field was very uneven, or off by over 10% by the program's estimate, so it was run again without the field."]}}, "run_times": ["r²SCAN+rVV10 relaxation, perturbation theory with a field and Allen–Feldman sums in our DFT code (100 atoms): 1,245 s on 16 vCPUs (AMD EPYC).", "r²SCAN+rVV10 relaxation, perturbation theory and Allen–Feldman sums in our DFT code (100 atoms): 1,035 s on 16 vCPUs (AMD EPYC)."]}